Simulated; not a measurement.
{"material": "amorphous SiO₂/largely crystalline HfO₂ with an oxide layer of 50% Al and 50% Ga", "family": "dipole layers between amorphous silica and largely crystalline hafnia", "design": {"dopant": "Ga", "codopant": "Al", "share": 50}, "added_cations_1e14_per_cm2": {"Al": 3.63, "Ga": 3.63}, "method": "Learned potentials made this structure. NEP89 quenched the two films, and PET-MAD relaxed them, and then, with every mass set to 25 u, melted the middle of the stack at 5000 K, held it at 3200 K for 4.5 ps, cooled it to 1400 K in 9 ps and then to 100 K, and relaxed it. r²SCAN at 500 eV (PAW, Γ point, dipole correction) then relaxed it for up to 12 steps, towards 0.12 eV/Å. Atoms tagged 0 stayed where the potentials put them, and those tagged 2 moved as one body. The undoped stacks' and crystalline oxides' values were calculated beforehand in the DFT code, with the same PAW files. A threshold shift is the vacuum step of a blank, which is the same stack with a layer of HfO₂, less this stack's.", "check_against_measurements": "This method missed its check: for six elements, differences between mean shifts were 0.32 V off, where 0.25 was allowed and predicting no change gives 0.44. That supports a large change's direction, and not its size. The other quantities are unchecked. Measured with Al alone, in other stacks: +40 mV for each 10¹⁴/cm² (Suarez-Segovia et al., IEEE Electron Device Letters), and +0.12 V for 0.56 nm of its oxide (Zheng et al., IEEE Transactions on Electron Devices, 2022). No measured shift was compared for Ga.", "limits": "There is no silicon channel, gate metal or fixed charge, and the layer was put at the interface by hand. The potentials have no explicit long-range electrostatics. PET-MAD's energies favour large dipoles more than r²SCAN's do, so it probably exaggerates differences between layers. The slab's free faces can set its gap. The melt's height is fixed by an assumed volume for each oxide, which the added thickness mostly repeats.", "note": "This is one small glass. Its step scatters from glass to glass by 0.6 to 1.2 V, depending on the layer, so only the mean of many is a prediction. A state's shares are as the DFT code divides it among the atoms, and another division would give other shares.", "zero_of_the_shifts": "The blank only adds HfO₂ to HfO₂, which should shift nothing, yet its vacuum step lies 0.26 ± 0.05 V from that of the stack with no layer, for an unknown cause. So the zero of these shifts is unsure by about that much, and those from the blank were mostly more negative than the measured ones.", "threshold_shift_of_all_cells_V": {"mean": 0.173, "standard_error": 0.076, "cells": 128, "mean_from_the_stack_with_no_layer": 0.437}, "r2SCAN": {"vacuum_step_hafnia_less_silica_eV": -2.107, "slab_gap_eV": 3.989, "highest_filled_state_shares": {"O": 0.95, "Si": 0.01, "Hf": 0.01, "Al": 0.03, "Ga": 0.01}, "lowest_empty_state_shares": {"O": 0.44, "Si": 0.0, "Hf": 0.49, "Al": 0.0, "Ga": 0.06}, "threshold_shift_V": 1.34, "largest_force_left_eV_per_angstrom": 0.088, "dopants": {"Al": {"effective_coordination_number": 3.99, "oxygen_bond_angstrom": 1.793, "share_of_its_oxygens_on_Si": 0.43, "share_of_its_oxygens_on_Hf": 0.5}, "Ga": {"effective_coordination_number": 4.71, "oxygen_bond_angstrom": 1.947, "share_of_its_oxygens_on_Si": 0.13, "share_of_its_oxygens_on_Hf": 0.73}}, "Si_O_Si_bridges": 42, "oxygens_on_one_Si": 12, "O_O_bonds": 0}, "structure_from_the_learned_potentials": {"cell_angstrom": [10.5, 10.5, 29.0], "elements": "O Si Si O O Si Si O O Si O O O O O O Si Si O O O O O Si O O O O O Si O O Si Si Si O O O O O Si O Si O O Si O Si O O O O O O Si Si Si O Si O Si O O O O O Si Si Si O O O O O Hf O O O O O Hf O Hf O Hf O O O O Hf O O O O O Hf O Hf Hf O Hf O O Hf Hf O O O O Hf O O Hf O O Hf Hf O Hf Hf O Hf Hf O O O Hf O O O O Hf O Hf O O Hf Hf O O O O O O Al Al O Ga Al O O Ga O O O O Al Ga O Ga O O O O", "tags": "10001001011011011111001100001111101001110010110010011001110010110010011122221221212122121122222112222121121211221221121211111121211221122211111111111111111111111111", "positions_angstrom": [[1.261, 2.62, 11.163], [0.858, 0.258, 6.877], [0.683, 7.931, 6.529], [0.767, 7.976, 8.159], [5.628, 1.961, 13.022], [5.648, 7.048, 6.783], [1.409, 3.101, 6.942], [4.132, 7.341, 13.451], [6.904, 7.275, 5.731], [3.264, 0.487, 11.605], [10.387, 9.565, 10.433], [8.52, 2.298, 8.404], [7.103, 10.287, 12.322], [8.821, 5.498, 16.92], [2.857, 6.079, 8.249], [4.628, 10.134, 11.661], [3.332, 4.78, 11.435], [6.993, 1.428, 12.388], [8.889, 7.531, 13.582], [2.212, 8.418, 9.875], [10.346, 3.455, 6.684], [1.143, 9.414, 5.995], [10.162, 10.242, 13.045], [10.204, 6.899, 12.916], [4.306, 6.373, 6.127], [8.108, 4.556, 7.183], [7.948, 8.412, 7.816], [8.141, 2.042, 5.931], [0.719, 7.95, 12.316], [7.936, 2.83, 9.827], [8.282, 5.947, 9.658], [2.32, 5.881, 10.784], [4.81, 7.014, 12.014], [8.178, 8.204, 6.195], [6.071, 9.419, 11.399], [1.36, 10.481, 8.4], [1.685, 6.778, 6.001], [3.123, 1.15, 10.118], [6.44, 9.473, 9.824], [0.513, 6.188, 14.172], [8.206, 0.493, 6.485], [6.148, 6.028, 7.932], [6.044, 9.816, 16.035], [6.993, 0.261, 7.58], [2.999, 1.614, 12.78], [0.544, 9.496, 11.953], [1.627, 2.932, 8.529], [8.802, 3.104, 7.008], [9.897, 5.79, 11.796], [5.395, 8.51, 7.513], [6.852, 3.969, 9.434], [7.231, 1.8, 10.827], [4.318, 7.348, 10.445], [9.749, 0.4, 6.999], [2.838, 5.842, 6.655], [2.347, 2.576, 9.936], [8.614, 5.124, 11.075], [7.393, 4.952, 12.127], [6.639, 9.308, 8.248], [1.596, 1.596, 6.309], [1.839, 2.776, 12.701], [2.412, 4.269, 6.369], [6.17, 7.912, 11.979], [8.152, 1.815, 13.467], [9.667, 7.594, 6.005], [8.064, 9.692, 5.49], [2.9, 6.957, 9.713], [0.899, 9.18, 9.25], [7.376, 5.182, 8.5], [4.758, 5.38, 11.92], [0.675, 2.93, 13.799], [3.52, 3.654, 10.285], [4.682, 6.475, 21.699], [4.352, 8.224, 23.51], [3.203, 9.974, 23.084], [7.16, 4.725, 23.463], [5.997, 4.793, 19.968], [9.605, 8.227, 23.507], [7.203, 9.978, 21.504], [7.372, 9.588, 15.16], [0.539, 1.225, 21.977], [9.769, 0.927, 15.98], [5.796, 4.724, 21.985], [4.188, 5.523, 16.065], [3.206, 2.974, 23.081], [1.908, 4.73, 23.46], [0.881, 1.26, 19.788], [7.209, 6.469, 21.502], [1.083, 9.969, 17.864], [2.432, 9.883, 19.363], [4.679, 2.975, 21.691], [4.678, 9.977, 21.699], [9.93, 6.478, 21.694], [1.907, 1.225, 23.45], [9.604, 4.73, 23.51], [7.367, 9.74, 19.404], [2.464, 7.491, 15.881], [8.459, 6.475, 23.087], [5.794, 1.227, 21.988], [9.602, 1.22, 23.505], [8.457, 2.976, 23.092], [8.391, 7.897, 19.092], [1.954, 2.979, 21.497], [2.246, 2.836, 19.394], [8.879, 0.243, 14.401], [7.209, 2.975, 21.506], [0.864, 8.256, 19.861], [9.93, 2.979, 21.702], [9.141, 10.255, 18.667], [10.318, 1.222, 17.854], [9.923, 9.975, 21.689], [7.163, 8.224, 23.456], [2.055, 6.32, 19.405], [1.954, 9.972, 21.497], [1.958, 6.474, 21.497], [7.197, 3.286, 19.366], [10.153, 8.429, 18.206], [4.348, 1.229, 23.509], [2.864, 4.028, 16.509], [3.206, 6.474, 23.085], [5.961, 8.284, 19.797], [8.456, 6.666, 15.345], [9.974, 4.544, 18.171], [8.947, 2.677, 18.391], [8.921, 4.782, 14.47], [5.292, 0.78, 15.803], [0.544, 4.729, 21.983], [6.026, 3.255, 17.738], [1.91, 8.227, 23.454], [9.999, 7.874, 16.228], [8.454, 4.953, 19.446], [8.457, 9.974, 23.086], [7.16, 1.229, 23.465], [4.902, 1.233, 18.11], [3.306, 7.825, 19.096], [4.35, 4.72, 23.504], [0.543, 8.228, 21.979], [5.792, 8.226, 21.985], [0.749, 4.637, 19.887], [6.33, 1.237, 19.686], [2.984, 4.738, 18.622], [0.66, 6.496, 17.949], [1.001, 4.812, 16.032], [6.1, 6.488, 17.857], [5.074, 2.252, 14.66], [0.959, 6.733, 15.962], [3.395, 2.432, 17.663], [7.157, 6.376, 19.472], [0.137, 4.424, 14.48], [0.945, 2.97, 17.77], [3.497, 1.202, 19.742], [5.925, 4.943, 16.552], [3.539, 2.928, 15.104], [2.599, 4.217, 12.756], [6.224, 3.567, 15.098], [4.08, 9.896, 18.142], [4.014, 7.181, 15.192], [4.903, 8.026, 18.138], [2.031, 10.029, 11.908], [7.166, 4.517, 13.855], [6.614, 6.061, 15.052], [6.515, 10.074, 17.607], [5.104, 8.442, 16.11], [9.106, 3.631, 10.612]]}, "structure_after_r2SCAN": {"cell_angstrom": [10.5, 10.5, 29.0], "elements": "O Si Si O O Si Si O O Si O O O O O O Si Si O O O O O Si O O O O O Si O O Si Si Si O O O O O Si O Si O O Si O Si O O O O O O Si Si Si O Si O Si O O O O O Si Si Si O O O O O Hf O O O O O Hf O Hf O Hf O O O O Hf O O O O O Hf O Hf Hf O Hf O O Hf Hf O O O O Hf O O Hf O O Hf Hf O Hf Hf O Hf Hf O O O Hf O O O O Hf O Hf O O Hf Hf O O O O O O Al Al O Ga Al O O Ga O O O O Al Ga O Ga O O O O", "tags": "10001001011011011111001100001111101001110010110010011001110010110010011122221221212122121122222112222121121211221221121211111121211221122211111111111111111111111111", "positions_angstrom": [[1.301, 2.55, 11.132], [0.858, 0.258, 6.877], [0.683, 7.931, 6.529], [0.767, 7.976, 8.159], [5.706, 1.924, 12.909], [5.648, 7.048, 6.783], [1.409, 3.101, 6.942], [4.168, 7.334, 13.376], [6.904, 7.275, 5.731], [3.359, 0.481, 11.541], [10.414, 9.535, 10.461], [8.52, 2.298, 8.404], [7.192, 10.229, 12.306], [8.994, 5.477, 16.749], [2.857, 6.079, 8.249], [4.707, 10.11, 11.646], [3.339, 4.777, 11.407], [7.084, 1.377, 12.335], [8.998, 7.542, 13.479], [2.24, 8.422, 9.839], [10.346, 3.455, 6.684], [1.143, 9.414, 5.995], [10.318, 10.222, 13.042], [10.309, 6.882, 12.825], [4.306, 6.373, 6.127], [8.108, 4.556, 7.183], [7.948, 8.412, 7.816], [8.141, 2.042, 5.931], [0.871, 7.928, 12.306], [7.956, 2.842, 9.816], [8.316, 5.956, 9.607], [2.339, 5.898, 10.783], [4.855, 6.98, 11.955], [8.178, 8.204, 6.195], [6.135, 9.374, 11.391], [1.36, 10.481, 8.4], [1.685, 6.778, 6.001], [3.215, 1.15, 10.059], [6.488, 9.46, 9.824], [0.567, 6.128, 14.084], [8.206, 0.493, 6.485], [6.148, 6.028, 7.932], [6.14, 9.712, 15.909], [6.993, 0.261, 7.58], [3.083, 1.6, 12.716], [0.663, 9.466, 11.933], [1.627, 2.932, 8.529], [8.802, 3.104, 7.008], [9.973, 5.816, 11.681], [5.395, 8.51, 7.513], [6.852, 3.969, 9.434], [7.323, 1.747, 10.785], [4.357, 7.326, 10.401], [9.749, 0.4, 6.999], [2.838, 5.842, 6.655], [2.385, 2.552, 9.902], [8.662, 5.151, 11.015], [7.429, 5.019, 12.05], [6.639, 9.308, 8.248], [1.596, 1.596, 6.309], [1.891, 2.724, 12.661], [2.412, 4.269, 6.369], [6.229, 7.86, 11.938], [8.23, 1.739, 13.431], [9.667, 7.594, 6.005], [8.064, 9.692, 5.49], [2.918, 6.959, 9.692], [0.899, 9.18, 9.25], [7.376, 5.182, 8.5], [4.777, 5.348, 11.89], [0.725, 2.854, 13.759], [3.523, 3.661, 10.254], [4.915, 6.397, 21.527], [4.585, 8.147, 23.338], [3.436, 9.897, 22.912], [7.394, 4.647, 23.292], [6.217, 4.719, 19.798], [9.838, 8.15, 23.335], [7.436, 9.901, 21.333], [7.466, 9.369, 15.066], [0.773, 1.148, 21.806], [9.789, 0.781, 15.879], [6.029, 4.647, 21.814], [4.278, 5.436, 15.935], [3.439, 2.897, 22.91], [2.142, 4.653, 23.288], [1.088, 1.184, 19.618], [7.442, 6.391, 21.331], [1.254, 9.914, 17.688], [2.598, 9.837, 19.188], [4.912, 2.897, 21.519], [4.911, 9.9, 21.528], [10.164, 6.401, 21.522], [2.14, 1.148, 23.278], [9.837, 4.653, 23.339], [7.545, 9.68, 19.237], [2.546, 7.39, 15.795], [8.692, 6.398, 22.915], [6.028, 1.15, 21.817], [9.835, 1.143, 23.334], [8.691, 2.898, 22.92], [8.558, 7.84, 18.908], [2.187, 2.901, 21.326], [2.428, 2.773, 19.22], [8.92, 0.105, 14.289], [7.443, 2.898, 21.334], [1.057, 8.196, 19.694], [10.163, 2.902, 21.53], [9.325, 10.208, 18.56], [10.482, 1.149, 17.676], [10.157, 9.898, 21.517], [7.396, 8.147, 23.284], [2.217, 6.263, 19.23], [2.187, 9.895, 21.325], [2.192, 6.397, 21.326], [7.41, 3.213, 19.192], [10.321, 8.389, 18.052], [4.582, 1.152, 23.338], [2.943, 3.944, 16.352], [3.439, 6.396, 22.913], [6.151, 8.205, 19.634], [8.517, 6.671, 15.225], [10.162, 4.485, 17.968], [9.144, 2.628, 18.208], [8.967, 4.758, 14.325], [5.43, 0.687, 15.642], [0.778, 4.652, 21.811], [6.215, 3.176, 17.597], [2.144, 8.15, 23.282], [10.108, 7.851, 16.097], [8.662, 4.896, 19.257], [8.691, 9.897, 22.914], [7.393, 1.152, 23.293], [5.079, 1.177, 17.984], [3.487, 7.753, 18.955], [4.584, 4.643, 23.333], [0.777, 8.151, 21.807], [6.025, 8.149, 21.814], [0.946, 4.548, 19.711], [6.535, 1.167, 19.537], [3.132, 4.696, 18.432], [0.789, 6.448, 17.81], [1.046, 4.739, 15.93], [6.258, 6.41, 17.697], [5.162, 2.18, 14.543], [1.028, 6.665, 15.844], [3.606, 2.404, 17.521], [7.358, 6.302, 19.281], [0.165, 4.369, 14.375], [1.146, 2.875, 17.569], [3.692, 1.152, 19.594], [6.021, 4.873, 16.425], [3.618, 2.832, 14.974], [2.596, 4.194, 12.715], [6.289, 3.512, 14.975], [4.242, 9.841, 18.003], [4.092, 7.11, 15.101], [5.075, 7.942, 18.008], [2.131, 10.022, 11.834], [7.211, 4.501, 13.748], [6.688, 6.017, 14.942], [6.661, 10.014, 17.457], [5.181, 8.36, 16.018], [9.13, 3.643, 10.592]]}, "run_times": ["melt and quench of 2 cells with the learned potential PET-MAD, 64 runs (164 atoms): 2,013 to 5,082 s each on 4 vCPUs (AMD EPYC, Intel Xeon).", "r²SCAN relaxation, 128 runs (164 atoms): 107 to 628 s each on 16 vCPUs (AMD EPYC, Intel Xeon).", "HSE06 single point, 4 runs (164 atoms): 346 to 918 s each on 16 vCPUs (AMD EPYC, Intel Xeon)."]}